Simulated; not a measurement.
{"formula": "Rb2CaZnF6", "space_group": "Fm-3m", "property": "spin–orbit splittings at the band edges", "method": {"name": "r²SCAN with spin–orbit coupling", "program": "dft", "known_error": "In our tests on 11 semiconductors with no atom heavier than tellurium, r²SCAN's split-off energies were typically 5% under the measured ones (in Carrier and Wei, arXiv:cond-mat/0403409), while its gaps are usually too narrow, and its spin splittings have had only one test against measurement (Sakano et al., arXiv:1205.3005)."}, "notes": ["The bands, and so the gap, were made self-consistent with spin–orbit coupling, with no atom moved.", "The crystal has an inversion, which with time reversal keeps every level twofold, so no band's spins are split.", "The remaining notes are on the crystal's structure and ground state.", "The gap of a halide in r²SCAN is typically 25 to 35% too narrow, by our tests."], "values": {"r²SCAN_gap_without_the_coupling_eV": 6.37, "r²SCAN_gap_with_the_coupling_eV": 6.36, "valence_top_at": "L", "conduction_bottom_at": "Γ", "valence_spin_splitting_meV": 0, "valence_spin_splitting_coefficient_α_eV_Å": 0, "conduction_spin_splitting_meV": 0, "conduction_spin_splitting_coefficient_α_eV_Å": 0}, "structure": {"cell": {"a": 8.54}, "sites": [["Rb", "8c", 0.25, 0.25, 0.25], ["Ca", "4a", 0, 0, 0], ["Zn", "4b", 0.5, 0.5, 0.5], ["F", "24e", 0.2613, 0, 0]], "relaxed_in": "r²SCAN", "starting_structure": "a calculated one from the Alexandria database"}, "ground_state": {"method": "r²SCAN", "program": "dft", "energy_above_hull_meV_per_atom": 0, "magnetic_order": "none"}, "notes_on_the_results": {"notes": ["Without the coupling, neither edge is a threefold level that lies clear of the other bands, so no split-off energy is given."]}, "run_times": {"this_property": ["r²SCAN+SOC single point with band energies (10 atoms, 4×4×4 k-mesh, with a search for the band edges over many further k-points): 7 s on 16 vCPUs (AMD EPYC)."]}}